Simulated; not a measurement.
{"formula": "GdBi", "space_group": "Fm-3m", "property": "orbital make-up of the electronic states", "method": {"name": "r²SCAN+rVV10, with Löwdin's projections of the states", "program": "our DFT code", "known_error": "In our tests on 61 crystals, our DFT code and VASP agreed within 0.05 eV on a centre and 1 point on a share nine times in ten, but another choice of orbitals often changes a share by 10 to 60% of itself, and typically moves a centre by 0.1 eV, or by 0.3 for an early metal's d and 0.7 for a metal's p."}, "notes": ["Our DFT code projects the states on free atoms' orbitals, made orthogonal by Löwdin's method, and our own script averages over energy, so counts and shares are approximate.", "A shell's centre is the mean energy of the middle 80% of its filled states, over all its element's atoms, and its marks are the means around their 10% and 90% points. Its count includes its share of the bonds, so a formally empty shell has one too.", "r²SCAN puts Gd's filled 4f states about 3 eV too high, and its empty ones too low.", "Energies are from the Fermi level, and states are counted down to −12 eV, or −17 for Gd 5d, Bi 6s and Bi 6p. A shell may have gaps between its marks, so its centre is a mean and needn't be a level. Weight in a distant band can pull a mark far out, and the centre too.", "Densities of states are of both spins, and are converged to about 5%, except beside narrow peaks and in dips. Those at the Fermi level are averaged over about 0.1 eV, so beside a steep edge they take in its tail.", "The rest of the states lies in shells that aren't named, such as most elements' outer s, or in no orbital, as between the atoms. Most metals' empty p shells aren't projected on, so their neighbours' counts and shares take in part of that weight.", "The d shell of Gd is wide enough to take in part of the neighbours' states, so its weight in the filled states and at the Fermi level can be too high.", "These states are calculated without spin–orbit coupling, which would split Bi 6p and Gd 4f."], "caution": "The crystal's structure or ground state is in some doubt; see the notes after the results.", "structure": {"cell": {"a": 6.345}, "sites": [["Gd", "4a", 0, 0, 0], ["Bi", "4b", 0.5, 0.5, 0.5]], "relaxed_in": "r²SCAN+rVV10", "starting_structure": "a calculated one from the Materials Project"}, "values": {"filled_shells": {"Gd 5d": {"electrons_per_atom": 2.0, "centre_eV": null, "lower_mark_eV": null, "upper_mark_eV": -1.1}, "Gd 4f": {"electrons_per_atom": 7.1, "centre_eV": -5.86, "lower_mark_eV": -5.9, "upper_mark_eV": -5.8}, "Bi 6s": {"electrons_per_atom": 1.6, "centre_eV": -10.69, "lower_mark_eV": -11.1, "upper_mark_eV": -10.2}, "Bi 6p": {"electrons_per_atom": 3.8, "centre_eV": -2.16, "lower_mark_eV": -3.5, "upper_mark_eV": -1.0}}, "states_at_the_fermi_level_per_eV_per_atom": 0.12, "mean_states_per_eV_per_atom_in_ranges_from_the_fermi_level": {"−1.5 to 0 eV": 0.45, "−0.3 to 0 eV": 0.1, "0 to 0.3 eV": 0.13, "0 to 1.5 eV": 2.48}, "shares_at_the_fermi_level_percent": {"Gd 5d": 54, "Bi 6p": 34, "Gd 4f": 9, "the rest": 2}, "states_at_the_fermi_level_per_eV_per_atom_of_its_element": {"Gd 5d": 0.13, "Gd 4f": 0.022, "Bi 6s": 0.0, "Bi 6p": 0.082}}, "ground_state": {"method": "r²SCAN+rVV10", "program": "our DFT code", "energy_above_hull_meV_per_atom": 0, "magnetic_order": "antiferromagnetic"}, "notes_on_the_results": {"notes": ["Part of Gd 5d lies far down, among the s bands, which pull its lower mark down to −8.1 eV, and can pull its centre too, which comes out at −2.36 eV, so neither is given as a value.", "Within 1.5 eV of the Fermi level the density of states, per eV and atom and averaged over about 0.1 eV, is highest (13.72) at +1.25 eV. It stays above half of that from +1.18 to +1.38 eV. Within 1.5 eV of the Fermi level it is lowest (0.10) at −0.20 eV.", "The remaining notes are on the crystal's structure and ground state.", "Spin–orbit coupling takes the ground state's density of states at the Fermi level from 0.12 to 0.17 per eV per atom.", "r²SCAN+rVV10 can choose the wrong magnetic order in a metal."]}, "run_times": {"this_property": ["Our DFT code, r²SCAN+rVV10 single point with density of states (4 atoms, 9×9×9 k-mesh, 17×17×17 k-mesh for the density of states, spin-polarised): 19 s on 16 vCPUs (AMD EPYC)."]}}